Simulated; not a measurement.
{"formula": "SmOs2Si2", "space_group": "I4/mmm", "property": "Mössbauer parameters", "of": {"nucleus": "189Os"}, "method": {"name": "r²SCAN", "program": "our DFT code", "known_error": "These runs use's own PAW data, which differ from the ground state's."}, "notes": ["The parameters are for atoms at rest. Velocities are for the γ ray of 36.2 keV. The coupling is eQVzz, for the ground level's tabulated quadrupole moment Q of +860 mb (Stone, IAEA, INDC(NDS)-0833, 2021).", "The isomer shift is against a source of ¹⁸⁹Ir, from the density at the nucleus by a straight line that is fitted to the measured shifts of 5 sites. So few sites, none of them in an alloy, make the known error itself unsure, and three of them are complex ions, which we calculated in salts of our own choice. We haven't compared this nucleus's calculated couplings with measured ones. Any hyperfine field from the 4f moments of Sm is left out.", "Spin–orbit coupling is left out, which can move the gradients at and beside Os. In our tests it moved some heavy elements' by next to nothing, and Bi's in Bi₂Se₃ by over half.", "The remaining notes are on the crystal's structure and ground state.", "Sm is calculated as trivalent, with its 4f electrons held in the core, so their moment and levels are left out. Its PAW file is pslibrary's, regenerated with an added f projector that was set by agreement with VASP.", "The ground state's values with spin–orbit coupling are our DFT code's without it, plus the changes that VASP finds in r²SCAN, since our DFT code can't add it with our PAW files that hold 4f electrons in the core."], "structure": {"cell": {"a": 4.184, "c": 9.742}, "sites": [["Sm", "2a", 0, 0, 0], ["Os", "4d", 0, 0.5, 0.25], ["Si", "4e", 0, 0, 0.3681]], "relaxed_in": "r²SCAN", "starting_structure": "a calculated one from the Materials Project"}, "values": {"sites": {"Os": {"isomer_shift_mm_per_s": 0.17, "quadrupole_coupling_mm_per_s": 12.96, "Vzz_1e21_V_per_m2": 18.2, "asymmetry": 0, "Vzz_axis": "along c"}}}, "ground_state": {"method": "r²SCAN", "program": "our DFT code", "energy_above_hull_meV_per_atom": 0, "magnetic_order_without_4f_moments": "none"}, "notes_on_the_results": {"notes": ["By Löwdin's projections in our DFT code, Os's d orbitals hold 7.26 electrons, and dxy + dx²−y² − (dxz + dyz)/2 − dz² is −0.18, with z along the axis of Vzz. These counts move charge from anions to cations, so they compare only between sites with like neighbours, and to about 0.03 electron. A positive imbalance makes Vzz more positive, but uneven p orbitals, which aren't counted, often outweigh it."]}, "run_times": {"this_property": ["Our DFT code, r²SCAN single point with electric field gradients (5 atoms, 4,800 k-points): 1.9 min on 4 vCPUs (Intel Xeon).", "Our DFT code, r²SCAN single point with electric field gradients on a coarser k-mesh as a check (5 atoms, 2,025 k-points): 31 s on 4 vCPUs (Intel Xeon).", "Our DFT code, r²SCAN single point (5 atoms, 1,125 k-points): 8 s on 4 vCPUs (AMD EPYC).", "Together these used 10 vCPU-minutes."]}}